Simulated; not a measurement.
{"material": "amorphous Si₅₇P₂₇Ti₁₆ oxide", "family": "silicate glasses and oxynitrides", "design": {"base": "Si", "second": "P", "second_percent": 27, "third": "Ti", "third_percent": 16, "fourth": null, "fourth_percent": 0, "nitrogen": 0}, "nominal_atomic_percent": {"O": 68.1, "P": 8.61, "Si": 18.18, "Ti": 5.1}, "method": "One cell of this glass, which learned potentials quenched from the melt and DFT then relaxed. One cell's values scatter about the glass's. Springs kept the hot anions from pairing. So fast a quench leaves more disorder than a real glass has, and the composition may really crystallise or unmix. VASP then calculated the cells in r²SCAN+rVV10 at one k-point, without spin. A cell counts as relaxed if no force is over 0.15 eV/Å. A learned potential proposes how the ions follow a strain or a field, and directions in which it slides are pinned. That can leave one cell's modulus a fifth too high. The moduli are Voigt's averages, an upper bound. Neighbours are counted within 1.32 times the cation's usual distance to its three nearest anions, and their means are over the cations. The mean bond length averages each kind of bond's median. The formation energy is from the elements' crystals and molecules, whose runs had their own cutoff and k-meshes, with no correction. The electrons' responses are plain r²SCAN's. The spectrum is of independent electrons on a finer mesh, with the empty bands raised by HSE06's shift. Tauc's line is fitted where α is 30,000 to 200,000 per cm, and no gap is given where it ends well below the cells' lowest transitions. The index is at 633 nm, from ε∞ in a finite field, with that spectrum's dispersion.", "check_against_measurements": {"summary": "Against measurements on dense films and bulk glasses of oxides and oxynitrides, this method's mean error, and its root-mean-square error in a change, were: density 1% low and 5% (45 cases); Young's modulus 18% low and 21% (29 cases); index 1% high and 3% (34 cases); dielectric constant κ 3% low and 37% (76 cases); Tauc gap 13% low and 23% (31 cases, and 1 with no value). Over amorphous materials of all sorts, they were 1% high and 2% for 50 bond lengths, and 1% high and 13% for 53 coordination numbers. No formation energy or thermal conductivity was compared.", "properties": {"density": {"bar": "met", "least_change_taken_as_resolved": "12%"}, "Young's modulus": {"bar": "missed, with an error in a change of 21% (23% among films), against a bar of 11% and 64% for predicting no change", "least_change_taken_as_resolved": "26%"}, "refractive index": {"bar": "missed, with an error in a change of 4.1% among films, against a bar of 3.5% and 19% for predicting no change", "least_change_taken_as_resolved": "7%"}, "dielectric constant κ": {"bar": "missed, with an error in a change of 37% (45% among films), against a bar of 15% and 90% for predicting no change", "least_change_taken_as_resolved": "45%"}, "Tauc gap": {"bar": "missed, with an error in a change of 23%, against a bar of 9% and 39% for predicting no change", "least_change_taken_as_resolved": "26%"}, "mean bond length": {"bar": "missed, with an error in a change of 2.7% among films, against a bar of 2% and 22% for predicting no change", "least_change_taken_as_resolved": "4%"}, "mean coordination number": {"bar": "missed, with an error in a change of 13% (15% among films), against a bar of 10% and 69% for predicting no change", "least_change_taken_as_resolved": "17%"}}}, "atoms_in_the_cell": {"O": 66, "P": 8, "Si": 18, "Ti": 5}, "density_g_per_cm3": 2.576, "youngs_modulus_gpa": 69.817, "mean_coordination": 4.258, "mean_bond_length_angstrom": 1.662, "formation_energy_ev_per_atom": -2.838, "bulk_modulus_gpa": 40.727, "shear_modulus_gpa": 28.748, "failures": [], "structure_from_the_learned_potential": {"cubic_cell_side_angstrom": 10.957, "positions_angstrom": {"O": [[9.089, 8.977, 9.474], [10.621, 4.651, 7.092], [2.404, 4.185, 0.061], [4.794, 8.766, 0.02], [1.831, 0.289, 8.885], [9.109, 10.915, 0.353], [8.348, 2.62, 7.482], [4.562, 3.602, 1.33], [3.204, 5.817, 1.912], [2.401, 3.483, 2.819], [9.36, 0.546, 4.634], [0.928, 0.112, 0.328], [4.217, 5.137, 9.179], [2.036, 8.955, 10.091], [10.368, 4.309, 4.585], [0.168, 9.092, 5.005], [6.673, 2.455, 0.72], [10.616, 8.926, 1.165], [6.342, 3.359, 5.605], [3.533, 10.943, 0.026], [6.375, 10.544, 0.581], [4.997, 0.469, 8.567], [9.815, 10.845, 6.919], [9.049, 8.448, 6.96], [9.433, 6.817, 0.529], [10.492, 0.22, 2.517], [2.23, 8.423, 6.425], [9.986, 6.816, 8.539], [0.727, 2.123, 7.054], [2.48, 9.599, 4.211], [9.158, 2.382, 2.818], [4.069, 8.293, 8.557], [6.293, 0.86, 4.675], [6.326, 9.299, 9.079], [8.574, 4.416, 0.972], [7.63, 0.674, 8.968], [0.282, 8.946, 8.122], [1.595, 6.433, 3.918], [3.481, 2.194, 7.162], [3.919, 2.6, 9.649], [1.661, 6.558, 8.696], [9.699, 7.415, 2.937], [4.126, 2.385, 4.5], [7.956, 0.172, 2.608], [8.43, 2.836, 9.909], [3.849, 5.039, 4.304], [10.645, 4.81, 10.298], [6.521, 4.668, 10.376], [7.737, 9.457, 4.756], [5.051, 9.589, 4.917], [4.356, 9.713, 2.339], [1.539, 10.807, 6.186], [9.95, 6.448, 5.401], [4.033, 7.551, 3.722], [5.936, 6.999, 9.601], [5.965, 2.798, 7.985], [8.126, 8.739, 1.465], [10.884, 5.209, 2.017], [1.987, 3.966, 8.384], [2.084, 3.683, 5.573], [8.314, 4.641, 6.132], [6.612, 5.13, 7.794], [10.061, 1.353, 8.939], [4.842, 1.114, 1.767], [6.695, 10.49, 6.806], [6.164, 2.882, 3.048]], "P": [[9.466, 7.965, 1.549], [5.508, 2.442, 1.728], [9.769, 8.381, 8.319], [9.24, 0.975, 3.192], [1.582, 9.461, 5.495], [8.657, 1.821, 8.762], [9.758, 4.981, 5.845], [5.198, 8.358, 9.568]], "Si": [[3.133, 4.004, 9.582], [4.005, 9.149, 3.79], [2.063, 2.968, 7.021], [7.082, 3.717, 7.014], [3.088, 3.602, 4.321], [7.56, 3.636, 0.032], [4.759, 10.346, 0.909], [5.747, 2.343, 4.554], [9.946, 5.233, 0.727], [3.153, 6.26, 3.487], [2.122, 10.556, 10.306], [3.053, 4.259, 1.538], [7.831, 10.366, 1.192], [4.616, 2.012, 8.302], [5.814, 5.431, 9.153], [6.429, 10.73, 8.334], [10.557, 10.582, 1.017], [6.464, 10.306, 5.222]], "Ti": [[10.817, 5.972, 3.71], [0.198, 5.476, 8.674], [0.409, 0.473, 7.665], [2.082, 8.251, 8.406], [9.399, 9.746, 5.585]]}}, "structure_relaxed_by_dft": {"cubic_cell_side_angstrom": 10.97, "positions_angstrom": {"O": [[9.119, 8.996, 9.527], [10.62, 4.68, 7.101], [2.403, 4.148, 0.056], [4.787, 8.763, 0.082], [1.86, 0.036, 8.721], [9.001, 0.005, 0.228], [8.318, 2.612, 7.532], [4.615, 3.664, 1.326], [3.164, 5.803, 1.905], [2.415, 3.439, 2.796], [9.88, 10.552, 3.92], [0.846, 0.247, 0.128], [4.237, 5.089, 9.218], [1.915, 8.917, 10.19], [10.427, 4.415, 4.592], [0.296, 8.727, 5.151], [6.743, 2.525, 0.724], [10.582, 9.27, 1.357], [6.324, 3.32, 5.604], [3.459, 10.914, 0.013], [6.329, 10.577, 0.584], [4.957, 0.433, 8.585], [9.826, 10.842, 6.514], [8.966, 8.463, 7.033], [9.57, 7.023, 0.636], [10.365, 1.024, 2.097], [2.401, 8.515, 6.532], [10.013, 6.859, 8.557], [0.734, 2.044, 7.102], [2.492, 9.466, 4.199], [9.033, 2.032, 4.069], [4.04, 8.326, 8.659], [6.266, 0.803, 4.697], [6.311, 9.287, 9.148], [8.676, 4.484, 0.939], [7.547, 0.69, 9.002], [0.221, 9.018, 8.06], [1.658, 6.461, 3.992], [3.464, 2.151, 7.164], [3.89, 2.55, 9.658], [1.677, 6.607, 8.626], [9.76, 7.605, 3.039], [4.132, 2.346, 4.479], [7.964, 0.359, 2.529], [8.565, 2.759, 9.961], [3.855, 4.995, 4.288], [10.742, 4.983, 10.364], [6.648, 4.664, 10.301], [7.709, 9.451, 4.756], [5.042, 9.538, 4.95], [4.359, 9.8, 2.376], [1.474, 10.769, 6.032], [9.846, 6.481, 5.449], [4.123, 7.515, 3.64], [5.898, 6.985, 9.641], [5.935, 2.789, 7.993], [8.134, 8.852, 1.538], [10.896, 5.354, 2.102], [1.987, 3.955, 8.377], [2.075, 3.628, 5.565], [8.325, 4.575, 6.127], [6.584, 5.127, 7.756], [9.987, 1.142, 8.797], [4.82, 1.182, 1.65], [6.663, 10.449, 6.85], [6.183, 2.828, 3.039]], "P": [[9.522, 8.178, 1.662], [5.539, 2.48, 1.691], [9.751, 8.408, 8.344], [9.309, 0.84, 3.286], [1.637, 9.354, 5.503], [8.636, 1.763, 8.768], [9.742, 4.995, 5.859], [5.184, 8.352, 9.646]], "Si": [[3.127, 3.971, 9.588], [4.039, 9.112, 3.78], [2.048, 2.931, 7.024], [7.06, 3.695, 7.007], [3.084, 3.557, 4.31], [7.674, 3.658, 10.969], [4.713, 10.39, 0.914], [5.757, 2.295, 4.545], [10.013, 5.406, 0.767], [3.19, 6.242, 3.48], [2.062, 10.538, 10.255], [3.062, 4.24, 1.528], [7.793, 10.452, 1.17], [4.597, 1.979, 8.307], [5.825, 5.422, 9.145], [6.389, 10.703, 8.372], [10.48, 10.889, 0.896], [6.442, 10.274, 5.269]], "Ti": [[10.866, 6.118, 3.791], [0.226, 5.533, 8.673], [0.357, 0.339, 7.512], [2.08, 8.335, 8.458], [9.452, 9.47, 5.459]]}}, "run_times": ["melt and quench on the learned potential PET-MAD-S 1.6 (with VASP's single points, to correct its pressure), 6 runs (97 to 104 atoms): 4,003 to 10,750 s each on 4 vCPUs (AMD EPYC, Intel Xeon).", "r²SCAN+rVV10 relaxation in VASP, 6 runs (97 to 104 atoms): 229 to 1,303 s each on 16 vCPUs (AMD EPYC, Intel Xeon).", "r²SCAN response to a field in VASP, 4 runs (97 to 104 atoms): 1,793 to 2,028 s each on 16 vCPUs (AMD EPYC).", "r²SCAN+rVV10 force constants in VASP, 4 runs (97 to 104 atoms): 531 to 813 s each on 16 vCPUs (AMD EPYC, Intel Xeon).", "r²SCAN+rVV10 elastic constants in VASP, 6 runs (97 to 104 atoms): 764 to 2,145 s each on 16 vCPUs (AMD EPYC, Intel Xeon).", "HSE06 levels in VASP, 4 runs (97 to 104 atoms): 189 to 265 s each on 16 vCPUs (AMD EPYC).", "r²SCAN optical spectrum in VASP, 4 runs (97 to 104 atoms): 701 to 993 s each on 16 vCPUs (AMD EPYC).", "r²SCAN response to a field in VASP (again, by damped steps, as the Born charges had missed their sum rule), 3 runs (97 to 104 atoms): 1,329 to 1,448 s each on 16 vCPUs (Intel Xeon)."]}